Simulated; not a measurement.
{"material": "amorphous Sr₀.₆La₀.₄O₁.₂ on InGaAs₂", "family": "amorphous insulators on silicon, germanium and other cubic channels", "design": {"channel": "InGaAs2", "host": "Sr", "guest": "La", "share": 0.4, "nitrogen": 0}, "what": "one periodic stack of amorphous Sr₀.₆La₀.₄O₁.₂ and InGaAs₂(001), with two interfaces", "formula": "Ga24In24La24Sr36As40O84", "method": "A stack is periodic, with two abrupt interfaces on InGaAs₂(001), and has no native oxide, interlayer, hydrogen or fixed charge. Both of the channel's faces end in Ga and In. The insulator has just enough extra anions to take the electrons of the faces' cut bonds. The channel is an unstrained, ordered cell of eight atoms, and not a random alloy. The insulator was melted and quenched between the faces by the learned potential PET-MAD, with every mass set to 25 u, under restraints that keep the channel whole, its back bonds free of anions, the anions apart and the film unpolarised. Then r²SCAN relaxed it for up to about eight steps at one k-point, with the channel's inner planes held, and lined up the two sides by the potentials at their atoms. The insulator's edges are medians over 6 cells of the glass alone, which PET-MAD quenched and r²SCAN relaxed. They are from PBE0 with 1/ε∞ of exact exchange, in one snapshot of PET-MAD's zero-point and 300 K vibrations. The channel's edges are HSE06's at r²SCAN's lattice, with the valence edge raised as spin–orbit coupling raises r²SCAN's. The code is our DFT code, but for the channel's lattice and spin–orbit shift and the glass's ε∞, which are VASP's.", "check_against_measurements": {"summary": "This method failed its check, against internal photoemission from one group on 12 channels and photoemission from seven groups on silicon. Between channels, a change in the insulator's conduction edge over the channel's valence edge was 0.68 eV off (root mean square), where 0.5 was allowed and predicting no change gives 0.70. A change of insulator was 0.69 eV off for electrons, against 0.64, and 0.87 for holes, against 0.92. Without silica, both were about twice as far off as predicting no change. Against internal photoemission, the conduction edges of insulators other than silica lay 0.5 eV too low on silicon, on average, and 0.5 eV too high on germanium. Barriers for holes were 0.7 eV too high on average, and Al₂O₃'s and HfO₂'s on silicon 0.9 to 2.3 eV too high. Nine of the alloy channels weren't compared, SiGe among them. The channel's gap, which the barrier for electrons subtracts, is unchecked, as are the density, the permittivity and the bonds.", "properties": {}}, "caveats": ["The potential feels no long-range field, and it sets where the ions near the interface end up, and so the interface's dipole. Melting eight pairs again in r²SCAN moved their mean barriers by up to 0.7 eV, and the standard errors leave that out.", "A stack has a gap if r²SCAN gives it over 0.3 eV at its one k-point. The others are averaged in, and the mean is unsound if they are the majority.", "By our own rule, a cell is partly crystallised if its cations' strongest Bragg peak is over half a perfect crystal's. Glassy ones have 0.15 to 0.4 of it, and some lie between.", "The hybrid's gaps of these glasses can miss those of real films by about 2 eV either way. Silica's is 9.9 eV against a measured 8.9 (Afanas'ev and Stesmans, 2000)."], "this_stack": {"electron_barrier_ev": 2.017, "hole_barrier_ev": 1.914, "r2scan_gap_at_one_k_point_ev": 1.465}, "mean_of_all_stacks": {"electron_barrier_ev": 2.131, "hole_barrier_ev": 1.8, "percent_with_a_gap": 100.0}, "partly_crystallised": false, "strongest_bragg_peak_of_the_cations": 0.206, "mean_atom_of_the_channel_faces": {"bonds_to_insulator_anions": 2.062, "bonds_to_insulator_cations": 0.0, "bonds_along_the_face": 0.0, "share_with_under_four_bonds": 0.125}, "largest_force_left_ev_angstrom": 0.09, "quench_ps": 13.8, "structure_from_learned_potential": {"lattice_angstrom": [[11.782, 0.0, 0.0], [0.0, 11.782, 0.0], [0.0, 0.0, 37.076]], "sites_fractional": [["Ga", 0.9939, 0.99, 0.3945], ["In", 0.3239, 0.2544, 0.4208], ["Ga", 0.9836, 0.4942, 0.3941], ["In", 0.2613, 0.7657, 0.3968], ["Ga", 0.4639, 0.974, 0.3821], ["In", 0.7769, 0.2702, 0.3955], ["Ga", 0.5403, 0.4544, 0.4075], ["In", 0.7513, 0.7901, 0.4056], ["As", 0.1222, 0.3664, 0.3629], ["As", 0.3737, 0.1422, 0.3597], ["As", 0.1131, 0.8684, 0.3568], ["As", 0.3935, 0.6136, 0.3652], ["As", 0.6251, 0.3686, 0.3554], ["As", 0.8955, 0.1299, 0.3559], ["As", 0.6175, 0.8718, 0.3556], ["As", 0.8696, 0.6389, 0.3609], ["Ga", 0.0102, 0.2588, 0.318], ["In", 0.2456, 0.0007, 0.3176], ["Ga", 0.9941, 0.7452, 0.3177], ["In", 0.2478, 0.4981, 0.3216], ["Ga", 0.4997, 0.2497, 0.3169], ["In", 0.7552, 0.0064, 0.3175], ["Ga", 0.4938, 0.7384, 0.3188], ["In", 0.7534, 0.5073, 0.3176], ["As", 0.1151, 0.125, 0.278], ["As", 0.385, 0.375, 0.278], ["As", 0.1151, 0.625, 0.278], ["As", 0.385, 0.875, 0.278], ["As", 0.6151, 0.125, 0.278], ["As", 0.885, 0.375, 0.278], ["As", 0.6151, 0.625, 0.278], ["As", 0.885, 0.875, 0.278], ["Ga", 0.0, 0.0, 0.2383], ["In", 0.25, 0.25, 0.2383], ["Ga", 0.0, 0.5, 0.2383], ["In", 0.25, 0.75, 0.2383], ["Ga", 0.5, 0.0, 0.2383], ["In", 0.75, 0.25, 0.2383], ["Ga", 0.5, 0.5, 0.2383], ["In", 0.75, 0.75, 0.2383], ["As", 0.1151, 0.375, 0.1986], ["As", 0.385, 0.125, 0.1986], ["As", 0.1151, 0.875, 0.1986], ["As", 0.385, 0.625, 0.1986], ["As", 0.6151, 0.375, 0.1986], ["As", 0.885, 0.125, 0.1986], ["As", 0.6151, 0.875, 0.1986], ["As", 0.885, 0.625, 0.1986], ["Ga", 0.0, 0.25, 0.1589], ["In", 0.25, 0.0, 0.1589], ["Ga", 0.0, 0.75, 0.1589], ["In", 0.25, 0.5, 0.1589], ["Ga", 0.5, 0.25, 0.1589], ["In", 0.75, 0.0, 0.1589], ["Ga", 0.5, 0.75, 0.1589], ["In", 0.75, 0.5, 0.1589], ["As", 0.1151, 0.125, 0.1192], ["As", 0.385, 0.375, 0.1192], ["As", 0.1151, 0.625, 0.1192], ["As", 0.385, 0.875, 0.1192], ["As", 0.6151, 0.125, 0.1192], ["As", 0.885, 0.375, 0.1192], ["As", 0.6151, 0.625, 0.1192], ["As", 0.885, 0.875, 0.1192], ["Ga", 0.006, 0.9956, 0.0799], ["In", 0.2431, 0.2568, 0.08], ["Ga", 0.0024, 0.4948, 0.0788], ["In", 0.2556, 0.7467, 0.077], ["Ga", 0.5006, 0.001, 0.0805], ["In", 0.755, 0.2439, 0.0793], ["Ga", 0.4954, 0.5026, 0.0793], ["In", 0.7567, 0.7434, 0.0802], ["As", 0.1117, 0.3733, 0.0361], ["As", 0.38, 0.1282, 0.0428], ["As", 0.1244, 0.8811, 0.0366], ["As", 0.3797, 0.614, 0.0347], ["As", 0.6223, 0.3817, 0.0415], ["As", 0.8903, 0.1103, 0.0383], ["As", 0.6252, 0.8765, 0.0421], ["As", 0.891, 0.6189, 0.0383], ["Ga", 0.0153, 0.226, 0.9982], ["In", 0.2409, 0.0335, 0.9974], ["Ga", 0.0128, 0.7412, 0.0008], ["In", 0.2302, 0.4902, 0.9881], ["Ga", 0.4757, 0.2778, 0.0082], ["In", 0.7884, 0.9487, 0.9997], ["Ga", 0.526, 0.7363, 0.0061], ["In", 0.7392, 0.5196, 0.9977], ["O", 0.6338, 0.6524, 0.9805], ["O", 0.7335, 0.0337, 0.9534], ["La", 0.5207, 0.5346, 0.9375], ["O", 0.2117, 0.3312, 0.4548], ["O", 0.4975, 0.2624, 0.5242], ["O", 0.0113, 0.2436, 0.5822], ["La", 0.4828, 0.2368, 0.8422], ["O", 0.1432, 0.5392, 0.8462], ["O", 0.3967, 0.9708, 0.7445], ["La", 0.2835, 0.0202, 0.8767], ["O", 0.1943, 0.4471, 0.9346], ["O", 0.2041, 0.9781, 0.6297], ["Sr", 0.4814, 0.7076, 0.4489], ["O", 0.916, 0.6656, 0.8727], ["O", 0.4499, 0.5038, 0.6655], ["O", 0.5972, 0.7444, 0.8074], ["O", 0.2624, 0.1868, 0.6948], ["Sr", 0.5726, 0.9513, 0.778], ["O", 0.7588, 0.8994, 0.7537], ["O", 0.024, 0.5784, 0.4331], ["Sr", 0.7348, 0.7746, 0.6987], ["Sr", 0.0701, 0.2201, 0.7236], ["O", 0.8803, 0.9322, 0.8877], ["O", 0.9222, 0.4688, 0.5925], ["Sr", 0.0827, 0.6861, 0.7295], ["La", 0.9497, 0.3736, 0.5332], ["O", 0.0557, 0.0499, 0.4354], ["La", 0.145, 0.4597, 0.5929], ["O", 0.8836, 0.9011, 0.4192], ["Sr", 0.0348, 0.2515, 0.4404], ["O", 0.1204, 0.6601, 0.9749], ["O", 0.4737, 0.3713, 0.9009], ["O", 0.2319, 0.2259, 0.8839], ["Sr", 0.7314, 0.2375, 0.9721], ["O", 0.9271, 0.2678, 0.9606], ["Sr", 0.6268, 0.1658, 0.5607], ["Sr", 0.0854, 0.6205, 0.9094], ["O", 0.6943, 0.7796, 0.4588], ["La", 0.032, 0.0728, 0.5471], ["Sr", 0.7586, 0.2459, 0.7981], ["O", 0.7201, 0.6638, 0.634], ["O", 0.8903, 0.6643, 0.7145], ["Sr", 0.9277, 0.5989, 0.6493], ["O", 0.6854, 0.3443, 0.6055], ["O", 0.9036, 0.8293, 0.9743], ["O", 0.6846, 0.0453, 0.5066], ["Sr", 0.5607, 0.1693, 0.4676], ["O", 0.93, 0.3668, 0.8664], ["La", 0.9547, 0.9695, 0.7513], ["Sr", 0.7907, 0.7294, 0.7837], ["Sr", 0.2906, 0.2575, 0.5122], ["Sr", 0.177, 0.1791, 0.633], ["O", 0.6777, 0.2314, 0.8569], ["O", 0.9332, 0.1589, 0.7738], ["O", 0.3288, 0.1166, 0.8152], ["O", 0.2202, 0.7715, 0.4512], ["O", 0.7708, 0.4567, 0.5176], ["Sr", 0.1152, 0.1783, 0.8134], ["La", 0.3607, 0.1689, 0.7556], ["O", 0.5261, 0.1867, 0.9704], ["O", 0.8841, 0.3928, 0.4196], ["O", 0.3904, 0.8908, 0.4158], ["Sr", 0.1821, 0.5347, 0.4752], ["O", 0.3803, 0.6426, 0.9069], ["Sr", 0.4467, 0.4489, 0.6028], ["Sr", 0.7701, 0.7528, 0.9147], ["La", 0.2504, 0.967, 0.6961], ["O", 0.306, 0.7904, 0.6777], ["O", 0.9785, 0.9203, 0.5069], ["O", 0.1531, 0.0495, 0.7535], ["O", 0.1409, 0.4116, 0.5299], ["Sr", 0.28, 0.7801, 0.9461], ["Sr", 0.6503, 0.4955, 0.6688], ["O", 0.2914, 0.5837, 0.5916], ["O", 0.1207, 0.8338, 0.9065], ["O", 0.9077, 0.9637, 0.5851], ["Sr", 0.2567, 0.9206, 0.7927], ["O", 0.767, 0.7513, 0.5544], ["Sr", 0.7182, 0.049, 0.8861], ["Sr", 0.5423, 0.4535, 0.499], ["Sr", 0.0033, 0.9721, 0.938], ["Sr", 0.3672, 0.6768, 0.5398], ["O", 0.5764, 0.9545, 0.5753], ["O", 0.3602, 0.1231, 0.4588], ["La", 0.6291, 0.866, 0.5184], ["O", 0.9547, 0.1923, 0.5021], ["Sr", 0.2739, 0.4267, 0.6818], ["O", 0.3654, 0.8733, 0.846], ["Sr", 0.4309, 0.6614, 0.706], ["O", 0.2053, 0.8022, 0.5638], ["O", 0.21, 0.3, 0.7665], ["O", 0.4599, 0.8192, 0.9707], ["O", 0.3828, 0.5751, 0.4862], ["O", 0.1296, 0.5533, 0.6533], ["La", 0.5065, 0.7512, 0.8642], ["O", 0.4342, 0.8573, 0.5044], ["O", 0.1197, 0.1375, 0.9725], ["O", 0.6079, 0.8789, 0.8991], ["O", 0.614, 0.543, 0.4393], ["O", 0.0628, 0.8878, 0.7027], ["Sr", 0.3311, 0.9554, 0.5737], ["O", 0.6344, 0.5997, 0.7277], ["La", 0.2834, 0.9541, 0.4748], ["O", 0.4745, 0.3411, 0.4346], ["O", 0.0107, 0.7609, 0.6182], ["O", 0.7989, 0.9201, 0.6592], ["La", 0.9845, 0.9539, 0.6454], ["O", 0.5602, 0.1681, 0.786], ["Sr", 0.8499, 0.4838, 0.737], ["O", 0.631, 0.6063, 0.8926], ["La", 0.5223, 0.9881, 0.9468], ["O", 0.4659, 0.1056, 0.8945], ["La", 0.01, 0.8436, 0.8526], ["O", 0.3856, 0.3793, 0.9822], ["O", 0.3103, 0.9996, 0.9463], ["La", 0.7299, 0.8583, 0.6059], ["O", 0.9902, 0.6413, 0.5074], ["O", 0.4126, 0.4293, 0.8164], ["La", 0.206, 0.732, 0.6266], ["La", 0.7279, 0.553, 0.5725], ["O", 0.1236, 0.9958, 0.8398], ["O", 0.0289, 0.5132, 0.77], ["La", 0.3618, 0.2467, 0.9319], ["O", 0.2745, 0.3455, 0.6176], ["La", 0.9885, 0.7741, 0.5518], ["O", 0.2283, 0.0669, 0.5308], ["Sr", 0.0185, 0.7741, 0.4563], ["O", 0.7476, 0.1722, 0.4397], ["O", 0.9945, 0.1589, 0.6634], ["Sr", 0.574, 0.541, 0.7884], ["Sr", 0.818, 0.5583, 0.4635], ["La", 0.2292, 0.479, 0.7863], ["O", 0.8434, 0.4115, 0.6763], ["Sr", 0.059, 0.3041, 0.9122], ["La", 0.8677, 0.2938, 0.6295], ["O", 0.9906, 0.8135, 0.7876], ["O", 0.2789, 0.5767, 0.7371], ["Sr", 0.7302, 0.4153, 0.8834], ["O", 0.7069, 0.4322, 0.9503], ["Sr", 0.3118, 0.474, 0.8751], ["La", 0.9528, 0.5155, 0.8297], ["O", 0.7639, 0.4662, 0.7995], ["O", 0.5436, 0.5643, 0.5564], ["La", 0.8529, 0.0386, 0.4706]]}, "structure_after_r2scan": {"lattice_angstrom": [[11.782, 0.0, 0.0], [0.0, 11.782, 0.0], [0.0, 0.0, 37.076]], "sites_fractional": [["Ga", 0.996, 0.9903, 0.3941], ["In", 0.3271, 0.2533, 0.4202], ["Ga", 0.9849, 0.4935, 0.3934], ["In", 0.2625, 0.7661, 0.3962], ["Ga", 0.4645, 0.9737, 0.3813], ["In", 0.7786, 0.2701, 0.3951], ["Ga", 0.5413, 0.4573, 0.407], ["In", 0.7517, 0.7915, 0.4052], ["As", 0.1241, 0.3654, 0.3624], ["As", 0.3754, 0.142, 0.3588], ["As", 0.1132, 0.8671, 0.356], ["As", 0.3954, 0.6145, 0.3641], ["As", 0.6252, 0.3676, 0.3551], ["As", 0.8986, 0.131, 0.3553], ["As", 0.6185, 0.8717, 0.3546], ["As", 0.8701, 0.6398, 0.3607], ["Ga", 0.0117, 0.2603, 0.3179], ["In", 0.2455, 0.0007, 0.318], ["Ga", 0.9935, 0.7443, 0.3177], ["In", 0.2487, 0.4993, 0.3219], ["Ga", 0.5005, 0.2495, 0.317], ["In", 0.7562, 0.0079, 0.318], ["Ga", 0.4935, 0.7389, 0.3189], ["In", 0.7534, 0.5073, 0.3182], ["As", 0.1151, 0.125, 0.278], ["As", 0.385, 0.375, 0.278], ["As", 0.1151, 0.625, 0.278], ["As", 0.385, 0.875, 0.278], ["As", 0.6151, 0.125, 0.278], ["As", 0.885, 0.375, 0.278], ["As", 0.6151, 0.625, 0.278], ["As", 0.885, 0.875, 0.278], ["Ga", 0.0, 0.0, 0.2383], ["In", 0.25, 0.25, 0.2383], ["Ga", 0.0, 0.5, 0.2383], ["In", 0.25, 0.75, 0.2383], ["Ga", 0.5, 0.0, 0.2383], ["In", 0.75, 0.25, 0.2383], ["Ga", 0.5, 0.5, 0.2383], ["In", 0.75, 0.75, 0.2383], ["As", 0.1151, 0.375, 0.1986], ["As", 0.385, 0.125, 0.1986], ["As", 0.1151, 0.875, 0.1986], ["As", 0.385, 0.625, 0.1986], ["As", 0.6151, 0.375, 0.1986], ["As", 0.885, 0.125, 0.1986], ["As", 0.6151, 0.875, 0.1986], ["As", 0.885, 0.625, 0.1986], ["Ga", 0.0, 0.25, 0.1589], ["In", 0.25, 0.0, 0.1589], ["Ga", 0.0, 0.75, 0.1589], ["In", 0.25, 0.5, 0.1589], ["Ga", 0.5, 0.25, 0.1589], ["In", 0.75, 0.0, 0.1589], ["Ga", 0.5, 0.75, 0.1589], ["In", 0.75, 0.5, 0.1589], ["As", 0.1151, 0.125, 0.1192], ["As", 0.385, 0.375, 0.1192], ["As", 0.1151, 0.625, 0.1192], ["As", 0.385, 0.875, 0.1192], ["As", 0.6151, 0.125, 0.1192], ["As", 0.885, 0.375, 0.1192], ["As", 0.6151, 0.625, 0.1192], ["As", 0.885, 0.875, 0.1192], ["Ga", 0.0062, 0.9952, 0.0796], ["In", 0.2432, 0.2563, 0.0794], ["Ga", 0.0022, 0.4947, 0.0782], ["In", 0.2561, 0.7455, 0.0769], ["Ga", 0.5015, 0.0005, 0.0802], ["In", 0.7548, 0.244, 0.0793], ["Ga", 0.4958, 0.502, 0.0789], ["In", 0.7565, 0.7439, 0.0798], ["As", 0.1096, 0.3717, 0.0356], ["As", 0.3817, 0.1277, 0.0428], ["As", 0.1252, 0.8805, 0.0372], ["As", 0.3787, 0.6119, 0.0348], ["As", 0.6226, 0.3811, 0.0416], ["As", 0.8887, 0.1099, 0.0387], ["As", 0.6247, 0.8768, 0.0418], ["As", 0.8907, 0.6192, 0.0379], ["Ga", 0.015, 0.221, 0.9976], ["In", 0.2434, 0.0308, 0.9972], ["Ga", 0.0128, 0.7431, 0.0004], ["In", 0.2315, 0.4876, 0.988], ["Ga", 0.4773, 0.2768, 0.0077], ["In", 0.7885, 0.9485, 0.9992], ["Ga", 0.5254, 0.7357, 0.0058], ["In", 0.738, 0.5191, 0.9975], ["O", 0.6331, 0.6514, 0.9806], ["O", 0.7337, 0.0309, 0.9526], ["La", 0.5207, 0.5335, 0.9365], ["O", 0.2134, 0.33, 0.4533], ["O", 0.4968, 0.2625, 0.523], ["O", 0.0119, 0.2401, 0.5812], ["La", 0.4815, 0.235, 0.8409], ["O", 0.1438, 0.5389, 0.8457], ["O", 0.3964, 0.9697, 0.7435], ["La", 0.2802, 0.0174, 0.8767], ["O", 0.1937, 0.448, 0.9347], ["O", 0.1992, 0.9768, 0.6283], ["Sr", 0.4796, 0.7108, 0.4494], ["O", 0.9181, 0.6661, 0.8731], ["O", 0.4493, 0.5001, 0.6656], ["O", 0.5932, 0.7419, 0.8069], ["O", 0.2635, 0.1786, 0.6928], ["Sr", 0.573, 0.9503, 0.777], ["O", 0.7593, 0.8951, 0.7545], ["O", 0.0276, 0.5789, 0.4315], ["Sr", 0.7359, 0.7709, 0.6995], ["Sr", 0.0713, 0.2162, 0.7223], ["O", 0.8793, 0.9311, 0.8863], ["O", 0.9188, 0.4664, 0.5915], ["Sr", 0.0788, 0.6887, 0.7322], ["La", 0.9457, 0.367, 0.5331], ["O", 0.0611, 0.0489, 0.4342], ["La", 0.146, 0.4578, 0.5917], ["O", 0.8855, 0.9014, 0.4178], ["Sr", 0.0357, 0.2492, 0.441], ["O", 0.1192, 0.6626, 0.9743], ["O", 0.4744, 0.3701, 0.9006], ["O", 0.2344, 0.2289, 0.8836], ["Sr", 0.7321, 0.2362, 0.9709], ["O", 0.9289, 0.2565, 0.9589], ["Sr", 0.6234, 0.1654, 0.5613], ["Sr", 0.089, 0.622, 0.9085], ["O", 0.6949, 0.7849, 0.4579], ["La", 0.0343, 0.0684, 0.5471], ["Sr", 0.7581, 0.2458, 0.7965], ["O", 0.7189, 0.6602, 0.6334], ["O", 0.891, 0.6593, 0.7141], ["Sr", 0.9273, 0.5971, 0.6492], ["O", 0.6847, 0.3377, 0.6048], ["O", 0.9046, 0.832, 0.9741], ["O", 0.6843, 0.0475, 0.5062], ["Sr", 0.562, 0.17, 0.4674], ["O", 0.9296, 0.3681, 0.867], ["La", 0.9544, 0.9677, 0.7516], ["Sr", 0.7887, 0.7247, 0.7845], ["Sr", 0.2895, 0.2577, 0.512], ["Sr", 0.1757, 0.1779, 0.6319], ["O", 0.6773, 0.2302, 0.8552], ["O", 0.933, 0.1592, 0.7723], ["O", 0.3296, 0.1141, 0.814], ["O", 0.2226, 0.7703, 0.4502], ["O", 0.7694, 0.4559, 0.5165], ["Sr", 0.1186, 0.1768, 0.8111], ["La", 0.3633, 0.1676, 0.7538], ["O", 0.5286, 0.1841, 0.9706], ["O", 0.8866, 0.3923, 0.4183], ["O", 0.3903, 0.888, 0.4135], ["Sr", 0.1833, 0.5328, 0.4744], ["O", 0.3779, 0.6388, 0.9067], ["Sr", 0.4467, 0.4474, 0.6025], ["Sr", 0.7706, 0.7524, 0.914], ["La", 0.2491, 0.9648, 0.6951], ["O", 0.3125, 0.7915, 0.6745], ["O", 0.9807, 0.9197, 0.5056], ["O", 0.1535, 0.0488, 0.7534], ["O", 0.1361, 0.4103, 0.5278], ["Sr", 0.2794, 0.7795, 0.9457], ["Sr", 0.65, 0.4927, 0.669], ["O", 0.2916, 0.5822, 0.5905], ["O", 0.1222, 0.8391, 0.9061], ["O", 0.9039, 0.9618, 0.5842], ["Sr", 0.2595, 0.9206, 0.7923], ["O", 0.7636, 0.7496, 0.5537], ["Sr", 0.7171, 0.0479, 0.8846], ["Sr", 0.5445, 0.453, 0.4987], ["Sr", 0.9999, 0.9771, 0.9368], ["Sr", 0.3678, 0.6767, 0.5393], ["O", 0.5722, 0.9518, 0.5746], ["O", 0.3619, 0.1219, 0.4573], ["La", 0.629, 0.8669, 0.5181], ["O", 0.9559, 0.1861, 0.5014], ["Sr", 0.2718, 0.4265, 0.6815], ["O", 0.3605, 0.869, 0.8468], ["Sr", 0.4299, 0.6614, 0.7048], ["O", 0.2049, 0.8026, 0.5627], ["O", 0.2128, 0.3008, 0.7634], ["O", 0.4589, 0.8187, 0.9707], ["O", 0.3833, 0.5739, 0.4854], ["O", 0.1294, 0.5486, 0.651], ["La", 0.5048, 0.7488, 0.8638], ["O", 0.4353, 0.8551, 0.5022], ["O", 0.1229, 0.1352, 0.9732], ["O", 0.6084, 0.8779, 0.8979], ["O", 0.6157, 0.5469, 0.4381], ["O", 0.0612, 0.887, 0.7019], ["Sr", 0.3317, 0.9553, 0.5743], ["O", 0.6322, 0.5997, 0.7269], ["La", 0.2821, 0.9547, 0.4752], ["O", 0.4769, 0.3419, 0.4331], ["O", 0.0076, 0.7584, 0.6168], ["O", 0.7959, 0.915, 0.6589], ["La", 0.9811, 0.9523, 0.6447], ["O", 0.5596, 0.1687, 0.7842], ["Sr", 0.8549, 0.4794, 0.7367], ["O", 0.6309, 0.6056, 0.892], ["La", 0.5236, 0.9862, 0.946], ["O", 0.4659, 0.1037, 0.8943], ["La", 0.0109, 0.8429, 0.8521], ["O", 0.3876, 0.3791, 0.982], ["O", 0.311, 0.0004, 0.9461], ["La", 0.7262, 0.8547, 0.6062], ["O", 0.9833, 0.6454, 0.5055], ["O", 0.4122, 0.4261, 0.8158], ["La", 0.204, 0.7307, 0.6256], ["La", 0.7277, 0.5527, 0.5719], ["O", 0.1215, 0.9967, 0.839], ["O", 0.0301, 0.5114, 0.7707], ["La", 0.3644, 0.2438, 0.9316], ["O", 0.2756, 0.3429, 0.6159], ["La", 0.9841, 0.7733, 0.5512], ["O", 0.2314, 0.0654, 0.5301], ["Sr", 0.0202, 0.7751, 0.4554], ["O", 0.7482, 0.1709, 0.4386], ["O", 0.9937, 0.1565, 0.6623], ["Sr", 0.5723, 0.5387, 0.7873], ["Sr", 0.821, 0.561, 0.464], ["La", 0.2293, 0.4784, 0.7853], ["O", 0.844, 0.4103, 0.6758], ["Sr", 0.0603, 0.3058, 0.9117], ["La", 0.8675, 0.2931, 0.6285], ["O", 0.9908, 0.8075, 0.787], ["O", 0.2756, 0.5787, 0.736], ["Sr", 0.7287, 0.4137, 0.8824], ["O", 0.7108, 0.4321, 0.9498], ["Sr", 0.3097, 0.4679, 0.8746], ["La", 0.9536, 0.5154, 0.8299], ["O", 0.7645, 0.4669, 0.7986], ["O", 0.5431, 0.5628, 0.5553], ["La", 0.852, 0.0368, 0.4709]]}, "definitions": "The barrier for holes is the channel's valence edge less the insulator's, and that for electrons is the insulator's conduction edge less the channel's. By our own rule, the glass's valence edge passes over one filled level for every 20 anions, which in oxides usually puts it 0.2 to 0.7 eV under the highest, and with nitrogen can put it further. Its conduction edge passes over up to as many empty levels that are spread over fewer than ten atoms.", "run_times": ["r²SCAN and HSE06 on the channel's crystal in our DFT code (8 atoms): 279 s on 16 vCPUs (AMD EPYC).", "melt, quench and vibrations of the glass with PET-MAD, 6 runs (99 atoms): 1,492 to 2,119 s each on 4 vCPUs (AMD EPYC).", "r²SCAN relaxation of the glass in our DFT code, 6 runs (99 atoms): 334 to 785 s each on 16 vCPUs (AMD EPYC, Intel Xeon).", "levels of the glass in our DFT code, once with HSE06 and twice with dielectric-dependent PBE0, 6 runs (99 atoms): 349 to 978 s each on 16 vCPUs (AMD EPYC, Intel Xeon).", "melt and quench of the insulator on the channel with PET-MAD, 10 runs (232 atoms): 476 to 1,099 s each on 16 vCPUs (AMD EPYC, Intel Xeon).", "r²SCAN relaxation of the stack in our DFT code, 10 runs (232 atoms): 401 to 931 s each on 16 vCPUs (AMD EPYC, Intel Xeon)."]}